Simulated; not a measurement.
{"formula": "Y2Co4GaGe3", "space_group": "P-4m2", "property": "magnetic moments under pressure", "method": {"name": "r²SCAN, from cells of slightly less and more volume with the shape and atoms relaxed, at 0 K", "program": "dft", "known_error": "In our tests of r²SCAN on three strongly magnetic metals, the net moment's fall with pressure was within 12% of the measured one in two of them, but three times too small in YFe₂, and in 29 crystals whose d ln m/d ln V was 1 or more, another meta-GGA found no magnetic order in half, and typically differed by a factor of two in the rest."}, "notes": ["The remaining notes are on the crystal's structure and ground state.", "r²SCAN puts the magnetic metals Cr, Fe and Co too low in energy beside many of their compounds, so one that has been made can seem unstable, most of all where that element is among its competing phases.", "r²SCAN can give a metal moments that are too large, or that the real one lacks, and can choose the wrong order."], "caution": "The crystal's structure or ground state is in some doubt; see the notes after the results.", "structure": {"cell": {"a": 4.009, "c": 9.838}, "sites": [["Y", "2g", 0, 0.5, 0.253], ["Co", "1a", 0, 0, 0], ["Co", "1b", 0.5, 0.5, 0], ["Co", "2g", 0, 0.5, 0.6307], ["Ga", "1c", 0.5, 0.5, 0.5], ["Ge", "1d", 0, 0, 0.5], ["Ge", "2g", 0, 0.5, 0.8677]], "relaxed_in": "r²SCAN", "starting_structure": "a calculated one from the Alexandria database"}, "values": {"log_moment_slope_with_log_volume": 5.08, "hydrostatic_bulk_modulus_GPa": 114}, "ground_state": {"method": "r²SCAN", "program": "dft", "energy_above_hull_meV_per_atom": 69, "magnetic_order": "antiferromagnetic"}, "notes_on_the_results": {"notes": ["With 2% less and more volume (steps of 0.02 in ln V), and the shape and atoms relaxed, in the same magnetic order, the pressure changes by +2.37 and −2.19 GPa, which is a bulk modulus of 114 GPa. Each 1% of volume changes a by 0.35% and c by 0.31%.", "The integral of the spin density's size, which is 0.49 μB per atom, changes by −11.44% when squeezed and by +8.87% when stretched, so d ln m/d ln V is 5.08.", "The remaining notes are on the crystal's structure and ground state.", "In its magnetic order, a distortion strains the crystal by up to 0.5% and shifts atoms by up to 0.02 Å, which is averaged out in the structure that is given."]}, "run_times": {"this_property": ["r²SCAN relaxation in a fixed cell, 9 runs (20 atoms, 280 k-points, spin-polarised): from 1.9 min (2 steps) to 3.2 min (4 steps) on 16 vCPUs (AMD EPYC), summing to 22 min."]}}